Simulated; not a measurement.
{"formula": "Cu4ZrS4", "space_group": "I-42m", "property": "effective masses", "method": {"name": "r²SCAN without spin–orbit coupling or phonons, as the bare bands' conductivity masses, averaged over each edge's carriers at 300 K", "program": "The DFT code and BoltzTraP2 26.3.1", "known_error": "In our tests against HSE06 with spin–orbit coupling, r²SCAN's mean masses were 8% off for the electrons of 12 semiconductors and 13% off for the holes of nine, which were mostly too light."}, "notes": ["A carrier's mass is the harmonic mean over directions.", "The distance to the next band is the least at one k-point, among the states within 0.1 eV of the edge.", "Coordinates of k are in the reciprocal axes of the conventional cell.", "The remaining notes are on the crystal's structure and ground state.", "r²SCAN puts Cu's and Ag's filled d levels too high, so such a compound's gap is typically 0.6 to 1.1 eV too narrow, and can close."], "caution": "Some of these results are doubtful; see the notes after them.", "structure": {"cell": {"a": 5.545, "c": 10.742}, "sites": [["Cu", "4c", 0, 0.5, 0], ["Cu", "4e", 0, 0, 0.2608], ["Zr", "2a", 0, 0, 0], ["S", "8i", 0.2486, 0.2486, 0.3719]], "relaxed_in": "r²SCAN", "starting_structure": "a calculated one, made by putting other elements into a structure from the Materials Project or the Crystallography Open Database and relaxing it with the learned potential PET-OMat"}, "values": {"electron_mass_mₑ": 0.77, "electron_masses_by_direction_mₑ": {"in the ab plane": 0.53, "along c": 9.5}, "electron_density_of_states_mass_mₑ": 1.7, "effective_density_of_conduction_states_at_300_K_per_cm3": 5.5e+19, "conduction_bottom_at": "zone-boundary point k = (0, 0, 1)", "distance_to_the_next_conduction_band_eV": 0.29, "hole_mass_mₑ": 2.6, "hole_masses_by_direction_mₑ": {"in the ab plane": 2.4, "along c": 3.3}, "hole_density_of_states_mass_mₑ": 7.5, "effective_density_of_valence_states_at_300_K_per_cm3": 5.2e+20, "valence_top_at": "near k = (0.05, 0, 0)", "distance_to_the_next_valence_band_eV": 0.0}, "ground_state": {"method": "r²SCAN", "program": "dft", "energy_above_hull_meV_per_atom": 59, "magnetic_order": "none"}, "notes_on_the_results": {"notes": ["HSE06 puts the valence top near k = (0.4, 0.4, 0), so the holes' masses may differ from these."]}, "run_times": {"this_property": ["r²SCAN single point with band energies, 3 runs (9 atoms, 75 k-points): from 8 s (bands at 12 k-points) to 15 s (bands at 46 k-points) on 4 vCPUs (AMD EPYC), summing to 32 s.", "r²SCAN single point with band energies, 4 runs (9 atoms, 75 k-points): from 15 s (bands at 248 k-points) to 21 s (bands at 320 k-points) on 16 vCPUs (AMD EPYC), summing to 69 s.", "BoltzTraP2, band interpolation and Boltzmann transport (9 atoms, 6 bands, 531 irreducible k-points): 29 s on 4 vCPUs (AMD EPYC).", "Together these used 22 vCPU-minutes."]}}